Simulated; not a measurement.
{"formula": "Rb2SrCaBr6", "space_group": "P2_1/c", "property": "electric field gradients and quadrupole couplings", "method": {"name": "r²SCAN+rVV10", "program": "dft", "known_error": "In our tests on 74 crystals, 83 quadrupole couplings of various elements lay typically 10% from the measured ones, and within 25% four times in five, though small ones can be far off."}, "notes": ["The gradients are for atoms at rest. Vzz is the tensor's principal value of largest size. A coupling is the size of eQVzz/h, for the isotope's tabulated quadrupole moment Q (Stone, IAEA, INDC(NDS)-0833, 2021). A site's number counts its element's sites in the structure's order.", "The remaining notes are on the crystal's structure and ground state.", "The gap of a halide in r²SCAN+rVV10 is typically 25 to 35% too narrow, by our tests."], "structure": {"cell": {"a": 7.709, "b": 8.237, "c": 13.634, "beta": 124.21}, "sites": [["Rb", "4e", 0.279, 0.0791, 0.751], ["Sr", "2a", 0, 0, 0], ["Ca", "2d", 0.5, 0, 0.5], ["Br", "4e", 0.1565, 0.0234, 0.2565], ["Br", "4e", 0.2436, 0.689, 0.0495], ["Br", "4e", 0.369, 0.2012, 0.0507]], "relaxed_in": "r²SCAN+rVV10", "starting_structure": "a calculated one from the Alexandria database"}, "values": {"sites": {"Rb": {"Vzz_1e21_V_per_m2": -1.52, "asymmetry": 0.07, "isotope": "87Rb", "quadrupole_coupling_size_MHz": 4.9, "highest_NQR_line_MHz": 2.45}, "Sr": {"Vzz_1e21_V_per_m2": 0.76, "asymmetry": 0.16, "isotope": "87Sr", "quadrupole_coupling_size_MHz": 5.58, "highest_NQR_line_MHz": 0.928}, "Ca": {"Vzz_1e21_V_per_m2": 0.35, "asymmetry": 0.36, "isotope": "43Ca", "quadrupole_coupling_size_MHz": 0.346, "highest_NQR_line_MHz": 0.073}, "Br1": {"Vzz_1e21_V_per_m2": 7.11, "asymmetry": 0.43, "Vzz_axis": "towards a neighbouring Ca", "isotope": "79Br", "quadrupole_coupling_size_MHz": 53.1, "highest_NQR_line_MHz": 27.3}, "Br2": {"Vzz_1e21_V_per_m2": 7.07, "asymmetry": 0.22, "Vzz_axis": "at 19° to its shortest bond (to Ca)", "isotope": "79Br", "quadrupole_coupling_size_MHz": 52.8, "highest_NQR_line_MHz": 26.6}, "Br3": {"Vzz_1e21_V_per_m2": 7.22, "asymmetry": 0.26, "Vzz_axis": "towards a neighbouring Ca", "isotope": "79Br", "quadrupole_coupling_size_MHz": 53.9, "highest_NQR_line_MHz": 27.2}}}, "ground_state": {"method": "r²SCAN+rVV10", "program": "dft", "energy_above_hull_meV_per_atom": 19, "magnetic_order": "none"}, "notes_on_the_results": {"notes": ["By Löwdin's projections, Br1's p orbital along the axis of Vzz holds 1.80 electrons, and the two across it 1.89 each on average; Br2's p orbital along the axis of Vzz holds 1.81 electrons, and the two across it 1.89 each on average; Br3's p orbital along the axis of Vzz holds 1.81 electrons, and the two across it 1.89 each on average. These counts move charge from anions to cations, so they compare only between sites with like neighbours, and to about 0.03 electron. In our tests an imbalance of under 0.2 electron followed the gradient poorly."]}, "run_times": {"this_property": ["r²SCAN+rVV10 single point with electric field gradients (20 atoms, 60 k-points): 8 s on 16 vCPUs (AMD EPYC).", "r²SCAN+rVV10 single point (20 atoms, 60 k-points): 14 s on 16 vCPUs (AMD EPYC).", "Together these used 5.9 vCPU-minutes."]}}